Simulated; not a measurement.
{"title": "CCl₄(g) → CCl₃* + Cl*, at two atoms of one trimer (bare As and bare As) on InAs(111)B-2×2", "sort": "dissociative adsorption", "process": "epitaxy on InAs from the vapour, or its doping, pretreatment or contamination", "equation": "CCl₄(g) → CCl₃* + Cl*", "surface": "InAs(111)B-2×2: one As trimer and one rest atom in each 2×2 unit. It is clean. The site is two atoms of one trimer (As and As), which are bare. In the equation, * marks a group on the surface.", "molecules": ["carbon tetrachloride"], "series": [{"series": "dissociative adsorption, as the reaction changes (crystal: InAs; face: (111)B-2×2; cover of the other sites: none; at two atoms of one trimer (bare As and bare As))", "what_changes": "the reaction", "here": "CCl₄(g) → CCl₃* + Cl*"}, {"series": "dissociative adsorption, as the crystal changes (reaction: CCl₄(g) → CCl₃* + Cl*; face: (111)B-2×2; cover of the other sites: none; at two atoms of one trimer (bare As and bare As))", "what_changes": "the crystal", "here": "InAs"}, {"series": "dissociative adsorption, as the face changes (reaction: CCl₄(g) → CCl₃* + Cl*; crystal: InAs; cover of the other sites: none)", "what_changes": "the face", "here": "(111)B-2×2, at two atoms of one trimer (bare As and bare As)"}], "method": {"slab": "The slab has 6 atomic layers, and was built at the bulk's r²SCAN+rVV10 lattice constants. Its lowest two layers are held, as is the underside's ending of H on three dangling bonds in four and AsH₃ on the fourth. The top's reconstruction and cover were chosen, and weren't tested against others. For this record DFT relaxed all but the 45 held atoms of the slab's 102 (In₃₆As₄₈H₁₈), in a periodic cell of 14.90 by 14.90 Å at 60° (1.92 nm²) that is 32.5 Å high.", "dft": "Plane-wave PAW DFT in our DFT code, with a cutoff of 510 eV (around which the plane waves fade out), a 2×2 mesh of k-points shifted from Γ by 0.5 and 0.5 of a step, Gaussian smearing of 0.02 eV and a dipole correction. Each gas is one molecule in a box, at the same cutoff. Structures were converged on r²SCAN+rVV10's own forces, to 0.03 eV/Å unless a doubt says otherwise, by our optimiser, in which a learned potential only chooses the next point. Each energy is then a single point with a search for lower electronic states, magnetic ones included. The values in HSE06-D3(BJ), rev-vdW-DF2 and RPBE are such single points on r²SCAN+rVV10's structures, and not those methods' own minima or saddles. RPBE has no dispersion term, so can put a state that dispersion binds, as it does a large adsorbed molecule, far too high.", "search": "Paths were searched with the potential PET-MAD (PET-MAD-S 1.6, learned from r²SCAN without spin), with D3(BJ) added. From 2 choices of reacting atoms it relaxed 94 poses with the bonds half made, tried to climb from 0 of them to saddles, and drove the bonds from 10 other starts, and found 7 paths, repeats included. 2 of the lowest paths were then tried in DFT. The record gives one that runs downhill from the gas if there is one, and otherwise the lowest, preferring those without side reactions. Each saddle has a negative curvature in DFT, and was followed down on both sides. A lower path, or another reaction altogether, may exist. Any barrier between the gas and the path's start wasn't searched for in DFT.", "zero_point_terms": "They are harmonic, from the vibrations of 10 atoms at and around the reacting bonds, with all the others held. Each is for r²SCAN+rVV10's own states, and needn't suit a method whose value is between others.", "warnings": "The optimiser's points go through the program's interface for dynamics, which can warn of a trajectory's energy whenever the search jumps to an unrelated structure. A real change of electronic state at a given structure shows against its single point, and is then listed as a doubt."}, "known_errors": ["This sort of step missed our check against measurements. Against 3 measured activation energies of hydrides' and HCl's sticking on Si(001) and Ge(001), with zero-point terms added and the lowest of our mechanisms for each, r²SCAN+rVV10 was off by 0.33 eV on average (98% of their mean size), and too low in each. On the same structures the error was 0.26 eV (77%) in HSE06-D3(BJ), 0.21 eV (62%) in rev-vdW-DF2, 0.19 eV (57%) in RPBE. An apparent activation energy of sticking is only a rough measure of the saddle's energy from the gas.", "In 94 random steps of this kind, a second search with two to four times the tries found a path more than 0.1 eV lower, or one with no barrier, in 6, where barriers averaged 1.0 eV. Six slower ones hadn't ended, and neither search can find a mechanism that wasn't among its routes.", "On our structures, mostly of non-metals, VASP's single points repeated 133 of r²SCAN+rVV10's barriers to 0.008 eV on average (1% of their mean size), and 159 reaction energies to 0.012 eV (1%). A finer k-mesh moved such values by under 0.01 eV on average (under 1%), and by 0.17 eV at most.", "Energies are electronic ones, extrapolated to no smearing, with no zero-point, thermal or entropy terms and no spin–orbit coupling. They hold for this slab and coverage, and the slab's size wasn't varied for this case."], "reacting_bonds": {"site_and_mechanism": "CCl₃ goes to a surface As atom and Cl to the other", "bonds_to_form": ["C103–As98", "Cl104–As97"], "bonds_to_break": ["C103–Cl104"], "bonds_free_to_break_or_stay": ["As97–As98"]}, "outcome": "One saddle was found on the path.", "values": [{"quantity": "barrier", "definition": "The energy of the saddle less that of the path's start.", "eV": null, "withheld_because": ["The single point of the saddle, whose energy is the one used, lies 0.26 eV below the run that made its structure, so the two are probably in different electronic states."]}, {"quantity": "saddle's energy from the gas", "definition": "The energy of the saddle less that of the reactants apart. It's negative where the saddle lies below the gas's level.", "eV": null, "withheld_because": ["The single point of the saddle, whose energy is the one used, lies 0.26 eV below the run that made its structure, so the two are probably in different electronic states."]}, {"quantity": "reverse barrier", "definition": "The energy of the saddle less that of the path's end.", "eV": null, "withheld_because": ["The single point of the saddle, whose energy is the one used, lies 0.26 eV below the run that made its structure, so the two are probably in different electronic states."]}, {"quantity": "largest rise", "definition": "Each method's own largest rise from one state to a later one, between the reactants and the products, among the states that it calculated. In r²SCAN+rVV10 it's from the path's start to the saddle.", "eV": null, "withheld_because": ["The single point of the saddle, whose energy is the one used, lies 0.26 eV below the run that made its structure, so the two are probably in different electronic states."]}, {"quantity": "adsorption energy", "definition": "The energy of the path's start less that of the reactants apart. It's negative where the gas binds, before it reacts. Only places near the reacting sites were searched.", "eV": {"r²SCAN+rVV10": -0.43, "HSE06-D3(BJ)": -0.57, "rev-vdW-DF2": -0.38, "RPBE": 0.34}, "agreement": "The slab's 3 methods with dispersion agree on the sign, and span 0.19 eV, or 44% of r²SCAN+rVV10's value. RPBE, without dispersion, has the opposite sign to r²SCAN+rVV10.", "zero_point_term_to_add_eV": {"r²SCAN+rVV10": 0.01}}, {"quantity": "reaction energy", "definition": "The energy of the path's end less that of the reactants apart. It's negative where the step releases energy. The product is the minimum in which this path ends, and may not be the lowest.", "eV": {"r²SCAN+rVV10": 0.23, "HSE06-D3(BJ)": 0.13, "rev-vdW-DF2": 0.17, "RPBE": 1.0}, "agreement": "The slab's 3 methods with dispersion agree on the sign, and span 0.10 eV, or 43% of r²SCAN+rVV10's value. RPBE, without dispersion, has the same sign as r²SCAN+rVV10.", "zero_point_term_to_add_eV": {"r²SCAN+rVV10": 0.0}}, {"quantity": "reaction energy to the lowest product found", "definition": "The same equation's energy, to the lowest product of a separate search over sites and conformers, which a learned potential proposed and DFT relaxed. No path to that product was calculated. This case's series take this value. Its route or site, before it relaxed: CCl₃ goes to a surface As atom and Cl to the other. In it As97 is bonded to Cl104, As4, As99 and As98; As98 is bonded to C103, As6, As99 and As97; C103 is bonded to Cl105, Cl106, Cl107 and As98; Cl104 is bonded to As97.", "eV": {"r²SCAN+rVV10": -0.91, "HSE06-D3(BJ)": -1.12, "rev-vdW-DF2": -0.84, "RPBE": 0.17}, "agreement": "The slab's 3 methods with dispersion agree on the sign, and span 0.28 eV, or 31% of r²SCAN+rVV10's value. RPBE, without dispersion, has the opposite sign to r²SCAN+rVV10."}], "notes": ["No rate is given, since the barrier or the vibrations that were calculated don't support one."], "states": {"about": "All of these are r²SCAN+rVV10's, unless a key names another method. An atom's number is its place in the cell, and a bonded neighbour is any atom within about 1.3 times the sum of the covalent radii, which at a saddle can be a mere contact. Energies count from the surface before the step, with any arriving gas far away. An imaginary wavenumber is from DFT's curvature along a direction that the optimiser's model gave, so its size is a lower limit. Bader's charges are left out where their basins were doubtful, and on a slab with covalent bonds between like atoms, where their signs can mislead. Löwdin's are on another scale, and are too positive by the electrons that their orbitals miss, as their mean shows. Atoms' moments are Hirshfeld's. A slab's gap and edges are those of the whole thin slab at its k-points, surface states and underside included, so they aren't the material's own. Those points omit Γ, so they can overstate even the slab's gap, and serve only to compare states. Where a molecule has no bound empty level, its LUMO is a state of its box. The dipole is the whole cell's, and is positive where its positive end is on top.", "in_order": [{"state": "the surface before the step", "is": "a minimum", "lengths_Å": {"As97–As98": 2.49}, "bonded_neighbours_Å": {"As97": "As4 2.45, As98 2.49, As99 2.50", "As98": "As6 2.45, As99 2.49, As97 2.49"}, "loewdin_charges_e": {"As97": 0.08, "As98": 0.08, "mean of all atoms": 0.03}, "gap_eV": {"r²SCAN+rVV10": 1.37, "HSE06-D3(BJ)": 1.68}, "band_edges_from_the_vacuum_eV": {"r²SCAN+rVV10": {"highest_filled": -5.44, "lowest_empty": -4.07}, "HSE06-D3(BJ)": {"highest_filled": -5.61, "lowest_empty": -3.93}}, "dipole_e_Å": -1.62}, {"state": "the arriving gas", "is": "a molecule of CCl₄", "lengths_Å": {"C103–Cl104": 1.77}, "bonded_neighbours_Å": {"C103": "Cl104 1.77, Cl106 1.77, Cl107 1.77, Cl105 1.77", "Cl104": "C103 1.77"}, "loewdin_charges_e": {"C103": 0.1, "Cl104": 0.04, "mean of all atoms": 0.05}, "homo_lumo_gap_eV": {"r²SCAN+rVV10": 5.31, "HSE06-D3(BJ)": 6.55}}, {"state": "the path's start", "is": "a minimum", "energy_eV": -0.43, "lengths_Å": {"C103–As98": 3.88, "Cl104–As97": 4.97, "C103–Cl104": 1.77, "As97–As98": 2.49}, "bonded_neighbours_Å": {"As97": "As4 2.45, As98 2.49, As99 2.50", "As98": "As6 2.45, As99 2.49, As97 2.49", "C103": "Cl107 1.77, Cl104 1.77, Cl105 1.78, Cl106 1.78", "Cl104": "C103 1.77"}, "loewdin_charges_e": {"As97": 0.07, "As98": 0.08, "C103": 0.08, "Cl104": 0.05, "mean of all atoms": 0.03}, "gap_eV": {"r²SCAN+rVV10": 1.37, "HSE06-D3(BJ)": 1.68}, "dipole_e_Å": -1.56}, {"state": "the saddle", "is": "a saddle", "lengths_Å": {"C103–As98": 3.85, "Cl104–As97": 2.4, "C103–Cl104": 3.44, "As97–As98": 2.48}, "angles_deg": {"Cl104–C103–As98": 54, "As97–As98–C103": 84, "C103–Cl104–As97": 95, "As98–As97–Cl104": 87}, "imaginary_wavenumber_per_cm": 19, "bonded_neighbours_Å": {"As97": "Cl104 2.40, As98 2.48, As99 2.50, As4 2.82", "As98": "As6 2.43, As97 2.48, As99 2.50", "C103": "Cl107 1.66, Cl105 1.67, Cl106 1.67", "Cl104": "As97 2.40"}, "loewdin_charges_e": {"As97": 0.3, "As98": 0.09, "C103": -0.06, "Cl104": -0.34, "mean of all atoms": 0.03}, "moments_muB": {"cell": 0.0, "C103": -0.43, "As4": 0.27, "Cl104": 0.12, "Cl105": -0.11}, "gap_eV": {"r²SCAN+rVV10": 0.13, "HSE06-D3(BJ)": 0.31}, "dipole_e_Å": -1.65}, {"state": "the path's end", "is": "a minimum", "energy_eV": 0.23, "lengths_Å": {"C103–As98": 2.07, "Cl104–As97": 2.37, "C103–Cl104": 3.66, "As97–As98": 2.47}, "bonded_neighbours_Å": {"As97": "Cl104 2.37, As98 2.47, As99 2.57, As4 2.85", "As98": "C103 2.07, As6 2.41, As99 2.46, As97 2.47", "C103": "Cl107 1.75, Cl105 1.76, Cl106 1.78, As98 2.07", "Cl104": "As97 2.37"}, "loewdin_charges_e": {"As97": 0.35, "As98": 0.41, "C103": -0.07, "Cl104": -0.36, "mean of all atoms": 0.03}, "gap_eV": {"r²SCAN+rVV10": 1.34, "HSE06-D3(BJ)": 1.67}, "dipole_e_Å": -1.85}]}, "structures": {"about": "Positions in Å of the reacting groups and the atoms that hold them, with the vacuum along +z. The slab is periodic in its plane, so two bonded atoms may be printed a cell apart. The minima and saddles are r²SCAN+rVV10's.", "the path's start": "As4 8.75 2.27 16.89; As6 12.28 4.31 16.91; As97 9.20 3.09 19.16; As98 11.33 4.37 19.16; As99 9.16 5.59 19.13; C103 14.10 2.95 21.48; Cl104 12.83 3.62 22.51; Cl105 13.40 1.76 20.35; Cl106 14.87 4.26 20.54; Cl107 15.32 2.16 22.49", "the saddle": "As4 8.73 2.19 17.05; As6 12.31 4.34 16.84; As97 9.54 3.36 19.48; As98 11.62 4.67 19.15; As99 9.41 5.84 19.22; C103 13.09 2.35 21.84; Cl104 9.91 3.66 21.84; Cl105 12.67 1.41 20.53; Cl106 14.13 3.64 21.62; Cl107 12.46 2.06 23.35", "the path's end": "As4 8.72 2.20 17.18; As6 12.32 4.29 16.72; As97 9.24 3.40 19.71; As98 11.32 4.47 18.91; As99 9.34 5.91 19.19; C103 12.76 4.63 20.39; Cl104 9.47 4.19 21.93; Cl105 12.78 3.13 21.30; Cl106 14.32 4.82 19.55; Cl107 12.46 6.02 21.40"}, "run_times": ["relaxations with the learned potential PET-MAD and D3(BJ) (102 atoms): 26 s on 8 vCPUs (AMD EPYC).", "search for the step's paths with the learned potential PET-MAD and D3(BJ) (107 atoms): 1,567 s on 16 vCPUs (Intel Xeon).", "r²SCAN+rVV10 relaxation in our DFT code, with the learned potential PET-MAD choosing the steps, 5 runs (102 to 107 atoms): 135 to 352 s each on 16 vCPUs (AMD EPYC, Intel Xeon).", "r²SCAN+rVV10 single point in our DFT code, with a search for lower electronic states, 8 runs (102 to 107 atoms): 241 to 1,444 s each on 16 vCPUs (AMD EPYC, AMD EPYC 9755, Intel Xeon).", "r²SCAN+rVV10 relaxation of a molecule in our DFT code, with the learned potential PET-MAD choosing the steps (5 atoms): 31 s on 8 vCPUs (Intel Xeon).", "r²SCAN+rVV10 single point of a molecule in our DFT code, with a search for lower electronic states (5 atoms): 38 s on 8 vCPUs (Intel Xeon).", "r²SCAN+rVV10 search for saddles and their ends in our DFT code, with the learned potential PET-MAD choosing the steps (107 atoms): 9,187 s on 16 vCPUs (Intel Xeon).", "r²SCAN+rVV10 search for saddles and their ends in our DFT code, with the learned potential PET-MAD choosing the steps (107 atoms): 54,143 s on 32 vCPUs (Intel Xeon).", "search for the lowest product with the learned potential PET-MAD and D3(BJ) (107 atoms): 372 s on 16 vCPUs (AMD EPYC).", "rev-vdW-DF2 single point in our DFT code, with a search for lower electronic states, 2 runs (102 to 107 atoms): 383 to 397 s each on 16 vCPUs (AMD EPYC 9755).", "RPBE single point in our DFT code, with a search for lower electronic states, 2 runs (102 to 107 atoms): 343 to 396 s each on 16 vCPUs (AMD EPYC 9755, Intel Xeon 6975P-C).", "HSE06-D3(BJ) single point in our DFT code, with a search for lower electronic states, 2 runs (102 to 107 atoms): 45 to 46 s each on one H100.", "ωB97M-V single point in our DFT code, with a search for lower electronic states (107 atoms): 160 s on one H100.", "rev-vdW-DF2 single point of a molecule in our DFT code, with a search for lower electronic states (5 atoms): 46 s on 8 vCPUs (Intel Xeon).", "RPBE single point of a molecule in our DFT code, with a search for lower electronic states (5 atoms): 25 s on 8 vCPUs (Intel Xeon).", "HSE06-D3(BJ) single point of a molecule in our DFT code, with a search for lower electronic states (5 atoms): 46 s on 8 vCPUs (Intel Xeon).", "rev-vdW-DF2 single points on 3 structures in our DFT code, with a search for lower electronic states (107 atoms): 738 s on 32 vCPUs (AMD EPYC 9755).", "RPBE single points on 3 structures in our DFT code, with a search for lower electronic states (107 atoms): 713 s on 32 vCPUs (Intel Xeon).", "HSE06-D3(BJ) single points on 3 structures in our DFT code, with a search for lower electronic states (107 atoms): 148 s on one H100.", "r²SCAN+rVV10 force constants by finite differences in our DFT code, 4 runs (102 to 107 atoms): 2,002 to 4,432 s each on 16 vCPUs (AMD EPYC, AMD EPYC 9755, Intel Xeon).", "r²SCAN+rVV10 force constants by finite differences in our DFT code (5 atoms): 193 s on 8 vCPUs (Intel Xeon)."]}